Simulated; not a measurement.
{"formula": "YMgRh2", "space_group": "P4/mmm", "property": "orbital make-up of the electronic states", "method": {"name": "r²SCAN, with Löwdin's projections of the states", "program": "our DFT code", "known_error": "In our tests on 61 crystals, our DFT code and VASP agreed within 0.05 eV on a centre and 1 point on a share nine times in ten, but another choice of orbitals often changes a share by 10 to 60% of itself, and typically moves a centre by 0.1 eV, or by 0.3 for an early metal's d and 0.7 for a metal's p."}, "notes": ["Our DFT code projects the states on free atoms' orbitals, made orthogonal by Löwdin's method, and our own script averages over energy, so counts and shares are approximate.", "A shell's centre is the mean energy of the middle 80% of its filled states, over all its element's atoms, and its marks are the means around their 10% and 90% points. Its count includes its share of the bonds, so a formally empty shell has one too.", "Energies are from the Fermi level, and states are counted down to −12 eV, or −17 for Y 4d. A shell may have gaps between its marks, so its centre is a mean and needn't be a level. Weight in a distant band can pull a mark far out, and the centre too.", "Densities of states are of both spins, and are converged to about 5%, except beside narrow peaks and in dips. Those at the Fermi level are averaged over about 0.1 eV, so beside a steep edge they take in its tail.", "The rest of the states lies in shells that aren't named, such as most elements' outer s, or in no orbital, as between the atoms. Most metals' empty p shells aren't projected on, so their neighbours' counts and shares take in part of that weight.", "The d shell of Y is wide enough to take in part of the neighbours' states, so its weight in the filled states and at the Fermi level can be too high."], "structure": {"cell": {"a": 3.294, "c": 6.388}, "sites": [["Y", "1a", 0, 0, 0], ["Mg", "1b", 0, 0, 0.5], ["Rh", "2h", 0.5, 0.5, 0.269]], "relaxed_in": "r²SCAN", "starting_structure": "a calculated one from the Open Quantum Materials Database"}, "values": {"filled_shells": {"Y 4d": {"electrons_per_atom": 2.1, "centre_eV": -2.29, "lower_mark_eV": -3.6, "upper_mark_eV": -0.7}, "Rh 4d": {"electrons_per_atom": 8.6, "centre_eV": -2.02, "lower_mark_eV": -3.3, "upper_mark_eV": -0.9}}, "states_at_the_fermi_level_per_eV_per_atom": 0.34, "mean_states_per_eV_per_atom_in_ranges_from_the_fermi_level": {"−1.5 to 0 eV": 1.11, "−0.3 to 0 eV": 0.41, "0 to 0.3 eV": 0.27, "0 to 1.5 eV": 0.35}, "shares_at_the_fermi_level_percent": {"Rh 4d": 53, "Y 4d": 17, "the rest": 30}, "states_at_the_fermi_level_per_eV_per_atom_of_its_element": {"Y 4d": 0.23, "Rh 4d": 0.37}}, "ground_state": {"method": "r²SCAN", "program": "our DFT code", "energy_above_hull_meV_per_atom": 22, "magnetic_order": "none"}, "notes_on_the_results": {"notes": ["Within 1.5 eV of the Fermi level the density of states, per eV and atom and averaged over about 0.1 eV, is highest (2.18) at −1.20 eV. Within 1.5 eV of the Fermi level it is lowest (0.24) at +0.80 eV.", "The remaining notes are on the crystal's structure and ground state.", "The crystal lies 22 meV per atom above another structure of this formula, one from the Materials Project in space group Fm-3m."]}, "run_times": {"this_property": ["Our DFT code, r²SCAN single point with density of states (4 atoms, 726 k-points, 4,400-point k-mesh for the density of states): 26 s on 4 vCPUs (Intel Xeon)."]}}